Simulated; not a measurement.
{"formula": "Hf5TaCo6", "space_group": "Immm", "property": "magnetic ground state among collinear orders", "method": {"name": "r²SCAN", "program": "dft", "known_error": "On metals of V to Ni other than oxides and halides in our tests, it told rightly whether a magnet has a net moment or is an antiferromagnet in 82 of 96, made strong magnets' net moments 14% too large on average, and gave moments to 13 of 22 that have no magnetic order. Its competing phases and elements may have used any of our builds. Put on one zero, their energies agreed within 0.13 meV per atom in nine of ten, but about one magnetic run in fifty ended in another state."}, "notes": ["The moments are spins alone, and a site's is that within a sphere whose radius is about 0.4 of its atom's shortest bond.", "A label such as Hf1 counts that element's sites, in the structure's order.", "The values with spin–orbit coupling rest on a further run, with no atom moved and the spins started along c. All the others leave it out.", "The polarisation is averaged over about 0.1 eV.", "Moments that are too large can reverse the polarisation's sign, as they do in iron.", "r²SCAN puts the magnetic metals Cr, Fe and Co too low in energy beside many of their compounds, so one that has been made can seem unstable, most of all where that element is among its competing phases.", "In our tests r²SCAN made most magnetic metals' net moments too large, a few by over half. A weak moment can be several times too large, and even a large one may not be real."], "caution": "Some of these results are doubtful; see the notes after them.", "values": {"magnetic_order": "ferromagnetic", "kind_of_order_is_decided_in_this_method": true, "net_moment_μB_per_formula_unit": 6.7, "magnetisation_T": 0.42, "site_moments_μB": {"Hf1": -0.14, "Hf2": -0.13, "Hf3": -0.16, "Ta": 0.05, "Co1": 1.49, "Co2": 1.45}, "spin_polarisation_at_fermi_level_percent": 68, "with_spin_orbit": {"sizes_of_spin_moments_μB": {"Hf": 0.14, "Co": 1.46}, "net_spin_moment_μB_per_formula_unit": 6.79}, "without_it_on_the_same_k_points": {"sizes_of_spin_moments_μB": {"Hf": 0.14, "Co": 1.46}, "net_spin_moment_μB_per_formula_unit": 6.78}, "list_of_orders": [{"order": "parallel spins", "energy_meV_per_magnetic_atom": 0}, {"order": "spins opposed in half of the Co1–Co1 pairs at 3.07 Å, none of the Co1–Co2 pairs at 3.12 Å, 1/6 of the Co2–Co2 pairs at 3.20 Å and 1/3 of the Co1–Co2 pairs at 4.49 Å", "energy_meV_per_magnetic_atom": 34}, {"order": "spins opposed in none of the Co1–Co1 pairs at 3.07 Å, none of the Co1–Co2 pairs at 3.12 Å, 2/3 of the Co2–Co2 pairs at 3.20 Å and 1/3 of the Co1–Co2 pairs at 4.49 Å", "energy_meV_per_magnetic_atom": 66}, {"order": "spins opposed in all of the Co1–Co1 pairs at 3.07 Å, none of the Co1–Co2 pairs at 3.12 Å, 1/3 of the Co2–Co2 pairs at 3.20 Å and 2/3 of the Co1–Co2 pairs at 4.49 Å", "energy_meV_per_magnetic_atom": 88}]}, "structure": {"cell": {"a": 4.454, "b": 6.308, "c": 13.356}, "sites": [["Hf", "2a", 0, 0, 0], ["Hf", "4i", 0, 0, 0.334], ["Hf", "4j", 0.5, 0, 0.1668], ["Ta", "2d", 0.5, 0, 0.5], ["Co", "4h", 0, 0.2431, 0.5], ["Co", "8l", 0, 0.2539, 0.1638]], "relaxed_in": "r²SCAN", "starting_structure": "a calculated one from the Alexandria database"}, "ground_state": {"method": "r²SCAN", "program": "dft", "energy_above_hull_meV_per_atom": 19}, "notes_on_the_results": {"notes": ["By their coarse meshes of k-points, the list's energies can be several meV off.", "This is the lowest state found from 19 collinear starts. The list's distances and energies, per Co, are from rougher runs with fewer k-points, on the structure relaxed from parallel spins. With the two compared states relaxed and with the full k-points, the best other state of short period (spins opposed in none of the Co1–Co1 pairs at 3.07 Å, all of Co1–Co2 at 3.12 Å, none of Co2–Co2 at 3.20 Å and all of Co1–Co2 at 4.49 Å) lies 67 meV per Co higher. An order that turns over less often, as with two layers up and two down, or unevenly, as with one spin in four, lies closer to parallel spins, at +28 meV per Co with the full k-points, but isn't counted as the best other state. At least one more order whose period is longer than the shortest in its direction lies closer too, and isn't counted either. The list leaves out further states, from +73 up."]}}